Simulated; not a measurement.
{"material": "amorphous In₇₉Sn₁₃Ga₈ oxide", "family": "amorphous oxide semiconductors", "design": {"base": "In", "second": "Sn", "second_percent": 13, "third": "Ga", "third_percent": 8, "fourth": null, "fourth_percent": 0}, "nominal_atomic_percent": {"Ga": 3.12, "In": 30.8, "O": 61.01, "Sn": 5.07}, "method": "One cell of this glass, which learned potentials quenched from the melt and DFT then relaxed. One cell's values scatter about the glass's. Springs kept the hot anions from pairing. So fast a quench leaves more disorder than a real glass has, and the composition may really crystallise or unmix. VASP then calculated the cells in r²SCAN+rVV10 at one k-point, without spin. A cell counts as relaxed if no force is over 0.15 eV/Å. A learned potential proposes how the ions follow a strain or a field, and directions in which it slides are pinned. That can leave one cell's modulus a fifth too high. The moduli are Voigt's averages, an upper bound. Neighbours are counted within 1.32 times the cation's usual distance to its three nearest anions, and their means are over the cations. The mean bond length averages each kind of bond's median. The formation energy is from the elements' crystals and molecules, whose runs had their own cutoff and k-meshes, with no correction. The electrons' responses are plain r²SCAN's. ε∞ is from our DFT code, by perturbation theory on a 3×3×3 mesh, with the cells as VASP had relaxed them. The ions' part of κ is VASP's, with Born charges from a finite field at one k-point. The spectrum is VASP's, of independent electrons on a 3×3×3 mesh, with the empty bands raised by HSE06's shift. Tauc's line is fitted where α is 30,000 to 200,000 per cm, and no gap is given where it ends well below the cells' lowest transitions. The index is at 633 nm, from our DFT code's ε∞, with that spectrum's dispersion.", "check_against_measurements": {"summary": "Against measurements on dense films and bulk glasses of oxides and oxynitrides, this method's mean error, and its root-mean-square error in a change, were: density 1% low and 5% (45 cases); Young's modulus 18% low and 21% (29 cases); index 1% high and 3% (34 cases); dielectric constant κ 3% low and 37% (76 cases); Tauc gap 13% low and 23% (31 cases, and 1 with no value). Over amorphous materials of all sorts, they were 1% high and 2% for 50 bond lengths, and 1% high and 13% for 53 coordination numbers. No formation energy or thermal conductivity was compared. Those cases had ε∞ from VASP's finite field at one k-point, so the index and κ with our DFT code's ε∞ haven't been compared with measurements.", "properties": {"density": {"bar": "met", "least_change_taken_as_resolved": "12%"}, "Young's modulus": {"bar": "missed, with an error in a change of 21% (23% among films), against a bar of 11% and 64% for predicting no change", "least_change_taken_as_resolved": "26%"}, "refractive index": {"bar": "missed, with an error in a change of 4.1% among films, against a bar of 3.5% and 19% for predicting no change", "least_change_taken_as_resolved": "7%"}, "dielectric constant κ": {"bar": "missed, with an error in a change of 37% (45% among films), against a bar of 15% and 90% for predicting no change", "least_change_taken_as_resolved": "57%"}, "mean bond length": {"bar": "missed, with an error in a change of 2.7% among films, against a bar of 2% and 22% for predicting no change", "least_change_taken_as_resolved": "4%"}, "mean coordination number": {"bar": "missed, with an error in a change of 13% (15% among films), against a bar of 10% and 69% for predicting no change", "least_change_taken_as_resolved": "17%"}}}, "atoms_in_the_cell": {"Ga": 3, "In": 31, "O": 61, "Sn": 5}, "density_g_per_cm3": 6.729, "youngs_modulus_gpa": 110.575, "mean_coordination": 5.641, "mean_bond_length_angstrom": 2.13, "formation_energy_ev_per_atom": -1.801, "static_dielectric_constant": 16.185, "refractive_index": 2.17, "bulk_modulus_gpa": 119.651, "shear_modulus_gpa": 41.076, "electronic_dielectric_constant": 4.417, "hse06_gap_between_levels_at_gamma_ev": 2.26, "failures": [], "structure_from_the_learned_potential": {"cubic_cell_side_angstrom": 10.976, "positions_angstrom": {"Ga": [[6.0, 2.391, 5.927], [3.524, 8.368, 4.07], [1.273, 4.944, 6.765]], "In": [[0.535, 6.11, 10.039], [10.377, 0.718, 0.661], [1.319, 10.669, 3.83], [10.831, 3.189, 9.018], [7.848, 10.556, 6.091], [4.803, 2.45, 9.478], [8.596, 1.584, 3.174], [10.413, 1.801, 6.287], [9.695, 7.48, 6.58], [7.939, 1.652, 9.043], [6.313, 7.627, 5.372], [0.927, 6.448, 3.551], [7.519, 4.633, 7.892], [1.077, 3.173, 3.63], [1.106, 8.866, 0.707], [6.062, 5.007, 10.9], [3.632, 8.137, 9.723], [2.755, 2.276, 6.312], [5.482, 10.683, 3.643], [2.172, 8.137, 6.796], [3.388, 6.021, 1.43], [2.494, 3.259, 0.637], [2.194, 0.345, 9.075], [3.563, 0.171, 1.306], [6.108, 7.972, 1.613], [4.312, 5.611, 6.935], [9.917, 3.891, 1.224], [7.082, 10.559, 0.214], [9.042, 7.406, 0.762], [5.073, 10.623, 7.754], [9.35, 4.714, 4.941]], "O": [[4.163, 7.206, 5.514], [3.084, 6.839, 8.204], [7.417, 8.414, 10.794], [0.263, 3.792, 5.726], [8.042, 3.446, 2.183], [8.957, 2.596, 4.967], [8.668, 10.805, 9.809], [3.844, 1.38, 7.944], [7.403, 5.937, 9.564], [4.875, 4.524, 2.294], [1.966, 9.006, 4.945], [5.723, 3.891, 7.024], [0.225, 5.18, 8.269], [10.178, 10.509, 4.082], [0.202, 8.518, 7.588], [9.055, 2.972, 7.852], [6.24, 6.646, 7.294], [2.074, 7.075, 10.96], [9.809, 5.635, 0.177], [8.073, 8.412, 2.326], [6.774, 1.187, 7.113], [0.835, 3.96, 10.682], [3.14, 1.509, 10.607], [10.181, 7.111, 4.587], [5.865, 9.693, 6.076], [3.032, 9.727, 7.995], [4.834, 6.927, 0.221], [9.574, 0.06, 7.186], [2.935, 3.657, 4.609], [7.077, 6.003, 1.482], [3.429, 10.243, 3.269], [10.569, 4.772, 3.222], [8.485, 8.559, 8.014], [5.497, 9.963, 1.376], [10.614, 2.183, 2.288], [6.042, 0.711, 9.694], [4.502, 1.474, 5.185], [6.122, 3.247, 4.278], [1.933, 4.766, 2.11], [6.708, 3.391, 9.619], [9.582, 2.393, 10.553], [5.143, 1.379, 2.27], [8.257, 8.625, 5.315], [1.219, 1.396, 5.03], [2.868, 9.738, 10.82], [2.589, 2.073, 2.369], [5.439, 8.984, 9.049], [8.941, 5.6, 6.756], [7.303, 0.358, 4.251], [10.486, 8.224, 10.307], [10.783, 7.933, 2.161], [7.424, 5.866, 4.467], [2.637, 7.415, 2.766], [4.143, 4.158, 10.572], [5.407, 8.399, 3.576], [8.547, 0.287, 1.536], [1.043, 10.695, 1.706], [2.85, 4.149, 7.316], [1.473, 6.386, 5.704], [1.032, 1.848, 7.855], [0.373, 10.792, 9.915]], "Sn": [[10.03, 9.703, 8.807], [4.278, 2.761, 3.423], [6.932, 7.737, 8.918], [9.469, 8.739, 3.634], [6.765, 4.715, 3.034]]}}, "structure_relaxed_by_dft": {"cubic_cell_side_angstrom": 10.962, "positions_angstrom": {"Ga": [[6.006, 2.372, 5.915], [3.521, 8.356, 4.064], [1.272, 4.941, 6.757]], "In": [[0.555, 6.11, 10.009], [10.375, 0.728, 0.653], [1.319, 10.662, 3.818], [10.811, 3.197, 8.995], [7.848, 10.538, 6.08], [4.786, 2.46, 9.454], [8.594, 1.567, 3.168], [10.403, 1.785, 6.275], [9.698, 7.449, 6.589], [7.924, 1.658, 9.036], [6.305, 7.611, 5.376], [0.926, 6.438, 3.541], [7.503, 4.621, 7.88], [1.08, 3.181, 3.627], [1.118, 8.851, 0.721], [6.064, 5.014, 10.875], [3.629, 8.123, 9.711], [2.749, 2.269, 6.306], [5.446, 10.684, 3.699], [2.175, 8.129, 6.789], [3.388, 6.005, 1.416], [2.482, 3.248, 0.639], [2.191, 0.347, 9.056], [3.59, 0.164, 1.288], [6.101, 7.967, 1.623], [4.293, 5.597, 6.933], [9.906, 3.896, 1.221], [7.067, 10.55, 0.214], [9.036, 7.395, 0.761], [5.064, 10.606, 7.736], [9.33, 4.697, 4.931]], "O": [[4.152, 7.194, 5.523], [3.057, 6.812, 8.208], [7.41, 8.404, 10.788], [0.261, 3.783, 5.709], [8.034, 3.434, 2.174], [8.938, 2.581, 4.965], [8.644, 10.793, 9.781], [3.841, 1.377, 7.924], [7.428, 5.929, 9.557], [4.853, 4.535, 2.313], [1.962, 9.006, 4.943], [5.698, 3.876, 7.013], [0.194, 5.195, 8.243], [10.154, 10.508, 4.088], [0.212, 8.511, 7.582], [9.042, 2.964, 7.827], [6.214, 6.632, 7.305], [2.08, 7.063, 10.959], [9.823, 5.639, 0.176], [8.067, 8.397, 2.334], [6.777, 1.17, 7.114], [0.848, 3.967, 10.649], [3.131, 1.513, 10.59], [10.175, 7.097, 4.591], [5.841, 9.69, 6.04], [3.026, 9.712, 7.976], [4.842, 6.92, 0.208], [9.579, 0.044, 7.171], [2.948, 3.655, 4.62], [7.08, 5.994, 1.476], [3.413, 10.232, 3.253], [10.536, 4.772, 3.21], [8.478, 8.544, 8.004], [5.481, 9.949, 1.372], [10.612, 2.185, 2.281], [6.012, 0.717, 9.693], [4.496, 1.446, 5.169], [6.119, 3.247, 4.271], [1.916, 4.759, 2.116], [6.696, 3.393, 9.603], [9.566, 2.402, 10.535], [5.156, 1.376, 2.271], [8.247, 8.605, 5.319], [1.217, 1.393, 5.021], [2.864, 9.731, 10.798], [2.591, 2.067, 2.376], [5.432, 8.972, 9.025], [8.902, 5.587, 6.734], [7.283, 0.379, 4.258], [10.481, 8.23, 10.298], [10.78, 7.926, 2.172], [7.397, 5.859, 4.46], [2.641, 7.401, 2.752], [4.143, 4.16, 10.579], [5.406, 8.386, 3.58], [8.546, 0.28, 1.528], [1.028, 10.681, 1.704], [2.844, 4.132, 7.329], [1.483, 6.383, 5.688], [1.031, 1.846, 7.842], [0.369, 10.802, 9.894]], "Sn": [[10.021, 9.696, 8.795], [4.279, 2.761, 3.415], [6.93, 7.726, 8.916], [9.463, 8.725, 3.641], [6.759, 4.706, 3.02]]}}, "run_times": ["r²SCAN response to a field in our DFT code, 4 runs (100 atoms): 29 to 34 s each on one H100."]}